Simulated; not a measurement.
{"title": "Diffusion of Mg through W₂C, by W vacancies", "series": ["Guests in W₂C, on the W site", "Mg in conducting carbides, on a metal's site"], "method": "Plane-wave PAW DFT in our DFT code, in a neutral periodic cell of the ideal crystal, of fixed size, at 0 K, with no zero-point energy or spin–orbit coupling. The learned potential PET-OMat-S 1.0 proposed starting structures, and gives none of the values. r²SCAN relaxed them with quicker settings: a 2×2×2 k-mesh, a smearing of 0.2 eV, coarser grids, larger cores for a host's late metals, and plane waves that fade out around 390 eV. r²SCAN's energies are single points at those structures, on a 6×6×6 mesh (interpolated from a coarser one) with that cutoff at 390 eV and a search for lower electronic and magnetic states, and are extrapolated from a smearing of 0.1 eV to none. PBEsol, RPBE and optB86b-vdW gave single points on the coarse mesh, with spin only where r²SCAN has moments and with those structures stretched to each one's own lattice, and take r²SCAN's correction for the mesh.", "search": "The potential found 24 forms and tried 105 paths between them. r²SCAN then made 21 relaxations, screened the saddles that could matter by single points, and made 22 climbing-image elastic bands, from bent starts. No saddle's vibrations were calculated. The search allows one vacancy, within 5.3 Å of the guest, and at most one host atom on a wrong site, so it leaves out clusters of vacancies. This is diffusion through the perfect lattice, while in a real film grain boundaries are often much faster.", "definitions": "The migration barrier is the highest saddle of the lowest path found on which the guest can travel without end, over the defect's lowest form. The pair has to travel as a whole, so the vacancy must also get round the guest, or leave it and come back. A binding energy is positive where the two attract. The activation energies are the highest saddle over the lone guest on its site, with and without the cost of making the vacancy, and hold at low temperature while few guests are paired. But where a vacancy costs less than the binding energy, most guests on these sites are paired in equilibrium, so the one with equilibrium vacancies counts from the pair, and equals the migration barrier. Clusters aren't allowed for. A guest that prefers another sort of site has to pay that difference too. A removed host atom goes to a reservoir at either of two limits. Each is where the host meets that pure element (body-centred cubic W; diamond) or, if that comes first, where the other element's vacancies cost nothing. Each method has its own limits, which are named as in r²SCAN. These are outer bounds, which ignore antisites, the host's other compounds and any that the guest would form. A relaxation volume is by how much the defect would swell the crystal at a fixed shape (which the bulk modulus also assumes), and directions are on the conventional cell's three axes.", "known_errors": "Against measurements, the main method's activation energies with equilibrium vacancies, taken at a pure element's chemical potential or midway between the two and not at these records' narrower limits, were 51% off on average (2.25 eV, and at worst 101% too high, for Mo in MoSi₂) for 10 cases in TiC, ZrC, NbC, NiAl, MoSi₂, TiSi₂, CoSi₂ and TiN, and 9 were too high. That misses our mark for the values. The other functionals erred alike. The cell's size and the search's limits explain a part. The rest, which wasn't tested, is probably that real samples are off stoichiometry, and diffuse by clusters of defects or along boundaries. So diffusion in a real film may be many decades faster. The barrier wasn't checked apart from the other terms. In tests, a final mesh 1.6 times as dense moved 9 barriers by 0.01 eV on average (0.4% of their size, and 0.03 eV at most), and 21 vacancies' formation energies by 0.03 eV on average (1.4% of their size, and 0.13 eV at most). Cells of twice the size moved 14 barriers by 0.09 eV on average (3.0% of their size, and 0.39 eV at most), and 12 vacancies' formation energies by 0.07 eV on average (2.3% of their size, and 0.29 eV at most). VASP in our DFT code's place moved 7 barriers by 0.01 eV on average (0.3% of their size, and 0.02 eV at most), and 4 vacancies' formation energies by 0.01 eV on average (0.3% of their size, and 0.02 eV at most). The search can miss a lower path or form. Of 53 routes that a test searched again, twice as hard and with other potentials, 4 ended with a saddle or a resting form over 0.1 eV lower, and 2 with one that much higher, by up to 23% of the barrier. Binding energies are less sure in proportion. The denser mesh moved 7 of them by 0.03 eV on average (9% of their size, and 0.06 eV at most), and the larger cells moved 10 by 0.04 eV (10%, and 0.14 eV at most).", "host": {"name": "W₂C", "structure": "ε-Fe₂N type, a hexagonal metal with half its octahedral holes filled", "space_group": "P-31m (162)", "r²SCAN lattice constants, Å": [5.226, 5.226, 4.745], "r²SCAN bulk modulus, GPa": 352, "supercell": "108 sites, at least 11.48 Å from their images", "formation energy, eV per atom": {"r²SCAN": -0.03, "PBEsol": -0.08, "RPBE": -0.05, "optB86b-vdW": -0.07}, "r²SCAN mean Bader charges, e": {"W": 0.89, "C": -1.78}, "r²SCAN chemical potentials, in eV from the pure elements'": {"W-rich": {"W": 0.0, "C": -0.08}, "C-rich": {"W": -0.04, "C": 0.0}}}, "values": {"migration barrier, eV": {"r²SCAN": 3.19, "PBEsol": 3.23, "RPBE": 3.19, "optB86b-vdW": 3.09}, "vacancy's formation energy, eV": {"against pure W": {"r²SCAN": 1.42, "PBEsol": 1.89, "RPBE": 1.39, "optB86b-vdW": 1.73}, "W-rich": {"r²SCAN": 1.42, "PBEsol": 1.87, "RPBE": 1.37, "optB86b-vdW": 1.7}, "C-rich": {"r²SCAN": 1.38, "PBEsol": 1.76, "RPBE": 1.31, "optB86b-vdW": 1.63}}, "activation energy with equilibrium vacancies, eV": {"W-rich": {"r²SCAN": 4.54, "PBEsol": 5.04, "RPBE": 4.5, "optB86b-vdW": 4.73}, "C-rich": {"r²SCAN": 4.49, "PBEsol": 4.94, "RPBE": 4.45, "optB86b-vdW": 4.65}}, "binding energy of the lowest pair, eV": {"r²SCAN": 0.08, "PBEsol": 0.06, "RPBE": 0.06, "optB86b-vdW": 0.06}, "activation energy at a fixed concentration of vacancies, eV": {"r²SCAN": 3.11, "PBEsol": 3.17, "RPBE": 3.13, "optB86b-vdW": 3.03}, "r²SCAN binding energy of a pair 5.23 Å apart, eV": -0.01, "the path's highest hop that moves the guest": {"in which": "the guest moves 2.79 Å", "its top over the lowest pair, eV": {"r²SCAN": 1.48, "PBEsol": 1.5, "RPBE": 1.42, "optB86b-vdW": 1.43}}, "directions": "That barrier is for travel within the (0 0 1) plane or any equivalent. A vacancy that goes further than 5.3 Å from the guest wasn't tried, and might open more directions at that barrier.", "migration barrier in all three dimensions (an upper bound), eV": {"r²SCAN": 3.3, "PBEsol": 3.33, "RPBE": 3.28, "optB86b-vdW": 3.18}, "agreement": "r²SCAN, PBEsol, RPBE and optB86b-vdW put the migration barrier from 3.09 to 3.23 eV, a spread of 4% of r²SCAN's value."}, "rates": {"about": "Each is log₁₀ of a rate in s⁻¹, as ν exp(−E/kT) with that functional's energy. ν is 2.8 THz, the frequency in a sine-shaped well of the limiting hop's r²SCAN height, length and mass. That leaves out the entropy and the number of equivalent hops, which can add two or more decades, and an error of 0.1 eV is 0.75 decades at 400 °C.", "one pair's passages over the highest saddle": {"100 °C": {"r²SCAN": -30.6, "PBEsol": -31.2, "RPBE": -30.7, "optB86b-vdW": -29.3}, "400 °C": {"r²SCAN": -11.4, "PBEsol": -11.8, "RPBE": -11.5, "optB86b-vdW": -10.7}, "800 °C": {"r²SCAN": -2.5, "PBEsol": -2.7, "RPBE": -2.6, "optB86b-vdW": -2.1}}}, "the lowest form, in r²SCAN": {"form": "The guest is on a site of W, 0.05 Å from its centre. Empty site: W (4.3 Å from the guest).", "guest's nearest atoms' distances, Å": {"C": [2.14, 2.16, 2.16]}, "guest's Bader charge, e": 1.66, "guest's Bader volume, Å³": 4.7, "guest's moment, μB": 0.0, "relaxation volume, Å³": -2.7, "atoms around the guest (x y z from it, Å)": "C -0.92 -1.59 1.10; C 1.76 -0.01 -1.25; C -0.89 1.52 -1.25; W -1.73 -0.06 2.30; W 0.81 -1.53 2.30; W 0.89 1.55 2.37; W 0.88 1.52 -2.41; W -0.04 3.02 -0.04; W 2.63 1.47 -0.04; W -2.64 1.53 -0.08; W 2.64 -1.52 -0.08; W -1.75 0.07 -2.51; W 0.94 -1.48 -2.51; W -0.01 -3.15 0.01; W -2.73 -1.58 0.01"}, "the highest saddle, in r²SCAN": {"on a hop in which": "an atom of W moves 3.15 Å", "that atom's nearest atoms' distances, Å": {"C": [2.38, 2.43, 2.45, 2.56, 2.65, 2.79], "W": [2.63, 2.66, 2.68, 2.74]}, "guest's nearest atoms' distances, Å": {"C": [2.16, 2.16, 2.18]}, "guest's Bader charge, e": 1.66, "guest's Bader volume, Å³": 4.8, "guest's moment, μB": 0.0, "relaxation volume, Å³": -5.9, "atoms around the guest (x y z from it, Å)": "C -1.07 -1.55 1.05; C -0.89 1.53 -1.23; C 1.79 0.01 -1.25; W -1.63 0.01 2.32; W 0.82 -1.50 2.33; W 0.89 1.57 -2.40; W 0.93 1.60 2.36; W 0.06 -3.02 0.04; W 0.96 -1.45 -2.48; W 2.64 1.49 -0.04; W 2.67 -1.49 -0.07; W -2.63 1.56 -0.06; W -0.01 3.07 -0.07; W -1.81 0.13 -2.49"}, "path": {"about": "Energies here are r²SCAN's with the quicker settings, over form A, which is the lowest with the final ones. These hops can be repeated without end, and each round advances the guest by 4.53 Å along [1 -1 0] on average.", "forms": {"A": {"energy, eV": 0.0, "form": "The guest is on a site of W, 0.05 Å from its centre. Empty site: W (4.3 Å from the guest)."}, "B": {"energy, eV": 0.27, "form": "The guest is on a site of W, 0.05 Å from its centre. Empty site: W (3.0 Å from the guest)."}, "C": {"energy, eV": 0.19, "form": "The guest is on a site of W, 0.09 Å from its centre. Empty site: W (5.2 Å from the guest)."}, "D": {"energy, eV": 0.1, "form": "The guest is on a site of W, 0.08 Å from its centre. Empty site: W (5.2 Å from the guest)."}, "E": {"energy, eV": 0.33, "form": "The guest is on a site of W, 0.13 Å from its centre. Empty site: W (2.9 Å from the guest)."}, "F": {"energy, eV": 0.38, "form": "The guest is on a site of W, 0.17 Å from its centre. Empty site: W (2.9 Å from the guest)."}, "G": {"energy, eV": 0.07, "form": "The guest is on a site of W, 0.09 Å from its centre. Empty site: W (2.8 Å from the guest)."}}, "hops": [{"from": "A", "to": "B", "in which": "an atom of W moves 3.03 Å", "top, eV": 2.94}, {"from": "B", "to": "C", "in which": "an atom of W moves 3.15 Å", "top, eV": 3.19}, {"from": "C", "to": "D", "in which": "an atom of W moves 3.02 Å", "top, eV": 3.19}, {"from": "D", "to": "E", "in which": "an atom of W moves 2.81 Å", "top, eV": 2.36}, {"from": "E", "to": "F", "in which": "the guest moves 2.79 Å", "top, eV": 1.48}, {"from": "F", "to": "G", "in which": "an atom of W moves 2.95 Å", "top, eV": 2.82}, {"from": "G", "to": "G", "in which": "the guest moves 2.76 Å", "top, eV": 0.76}, {"from": "G", "to": "F", "in which": "an atom of W moves 2.95 Å", "top, eV": 2.82}, {"from": "F", "to": "E", "in which": "the guest moves 2.79 Å", "top, eV": 1.48}, {"from": "E", "to": "D", "in which": "an atom of W moves 2.81 Å", "top, eV": 2.36}, {"from": "D", "to": "C", "in which": "an atom of W moves 3.02 Å", "top, eV": 3.19}, {"from": "C", "to": "B", "in which": "an atom of W moves 3.15 Å", "top, eV": 3.19}, {"from": "B", "to": "A", "in which": "an atom of W moves 3.03 Å", "top, eV": 2.94}]}, "run_times": ["r²SCAN relaxation of the perfect supercell, in our DFT code (108 atoms): 67 s on 16 vCPUs (AMD EPYC).", "r²SCAN single points at the full cutoff, on the fine mesh with a search for lower electronic states, and on the coarse mesh, in our DFT code, 2 runs (107 to 108 atoms): 390 to 398 s each on 32 vCPUs (AMD EPYC, Intel Xeon).", "single points in PBEsol, RPBE, optB86b-vdW, in our DFT code, 2 runs (107 to 108 atoms): 149 to 164 s each on 8 vCPUs (AMD EPYC).", "relaxations of a reference crystal or molecule in each functional, in our DFT code, 8 runs (1 to 9 atoms): 4 to 70 s each on 8 vCPUs (AMD EPYC).", "a search for forms and paths with the learned potential PET-OMat-S 1.0, which only proposes structures (107 atoms): 917 s on 8 vCPUs (AMD EPYC).", "a stretch of the search for the lowest path, which is many r²SCAN relaxations and elastic bands, in our DFT code (107 atoms): 418 s on one H100.", "r²SCAN single points at the full cutoff, on the fine mesh with a search for lower electronic states, and on the coarse mesh, in our DFT code, 9 runs (107 to 108 atoms): 27 to 45 s each on one H100.", "single points in PBEsol, RPBE, optB86b-vdW, in our DFT code, 2 runs (107 to 108 atoms): 12 to 43 s each on one H100.", "a search for single sites' forms with the learned potential PET-OMat-S 1.0, which only proposes structures, 2 runs (107 to 108 atoms): 59 to 412 s each on 4 vCPUs (AMD EPYC).", "r²SCAN relaxations of one site, in our DFT code, 2 runs (107 to 108 atoms): 107 to 577 s each on 8 vCPUs (AMD EPYC, AMD EPYC 9755)."]}